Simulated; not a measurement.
{"formula": "Ti4V9", "space_group": "R-3m", "property": "magnetic ground state among collinear orders", "method": {"name": "r²SCAN", "program": "dft", "known_error": "On metals of V to Ni other than oxides and halides in our tests, it told rightly whether a magnet has a net moment or is an antiferromagnet in 82 of 96, made strong magnets' net moments 14% too large on average, and gave moments to 13 of 22 that have no magnetic order. Its competing phases and elements may have used any of our builds. Put on one zero, their energies agreed within 0.13 meV per atom in nine of ten, but about one magnetic run in fifty ended in another state."}, "notes": ["The moments are spins alone, and a site's is that within a sphere whose radius is about 0.4 of its atom's shortest bond.", "A label such as Ti1 counts that element's sites, in the structure's order.", "Moments that are too large can reverse the polarisation's sign, as they do in iron.", "In our tests r²SCAN made most magnetic metals' net moments too large, a few by over half. A weak moment can be several times too large, and even a large one may not be real."], "caution": "Some of these results are doubtful; see the notes after them.", "values": {"magnetic_order": "ferrimagnetic", "kind_of_order_is_decided_in_this_method": true, "net_moment_μB_per_formula_unit": 2.81, "magnetisation_T": 0.17, "site_moments_μB": {"Ti1": -0.67, "Ti2": 0.08, "V1": 0.51, "V2": 1.38}, "spin_polarisation_at_fermi_level_percent": -26, "list_of_orders": [{"order": "the ground state's order (spins opposed in none of the V2–V2 pairs at 2.43 Å and all of the Ti1–V2 pairs at 3.07 Å)", "energy_meV_per_magnetic_atom": 0}, {"order": "spins opposed in none of the V2–V2 pairs at 2.43 Å, all of the V1–V3 pairs at 2.57 Å and 2/3 of the Ti1–V2 pairs at 3.07 Å (0.2 μB on Ti)", "energy_meV_per_magnetic_atom": 33}, {"order": "spins opposed in all of the V2–V2 pairs at 2.43 Å and all of the V1–V3 pairs at 2.57 Å (0.1 μB on Ti)", "energy_meV_per_magnetic_atom": 55}]}, "structure": {"cell": {"a": 4.875, "c": 28.147}, "sites": [["Ti", "6c", 0, 0, 0.1668], ["Ti", "6c", 0, 0, 0.3511], ["V", "3a", 0, 0, 0], ["V", "6c", 0, 0, 0.4568], ["V", "18h", 0.1654, 0.8346, 0.7427]], "relaxed_in": "r²SCAN", "starting_structure": "a calculated one from the Open Quantum Materials Database"}, "ground_state": {"method": "r²SCAN", "program": "dft", "energy_above_hull_meV_per_atom": 100}, "notes_on_the_results": {"notes": ["By their coarse meshes of k-points, the list's energies can be several meV off.", "The polarisation is averaged over about 0.1 eV, and is negative since it favours the minority spin.", "This is the lowest state found from 12 collinear starts. The list's distances and energies, per magnetic atom, are from rougher runs with fewer k-points, on the structure relaxed from parallel spins. Some spins of a parallel start turned over by themselves, so there is no relaxed parallel state to compare with. The list leaves out the state without moments, which lies at +71. The atoms that count as magnetic here are 1/3 of the V."]}}